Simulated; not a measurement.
{"title": "Diffusion of Ge through CsCl-type RuSi, by Si vacancies", "series": ["Ge in silicides, on a non-metal's site", "Guests in CsCl-type RuSi, on the Si site"], "method": "Plane-wave PAW DFT in our DFT code, in a neutral periodic cell of the ideal crystal, of fixed size, at 0 K, with no zero-point energy or spin–orbit coupling. The learned potential PET-OMat-S 1.0 proposed starting structures, and gives none of the values. r²SCAN relaxed them with quicker settings: a 2×2×2 k-mesh, a smearing of 0.2 eV, coarser grids, larger cores for a host's late metals, and plane waves that fade out around 390 eV. r²SCAN's energies are single points at those structures, on a 6×6×6 mesh (interpolated from a coarser one) with that cutoff at 450 eV and a search for lower electronic and magnetic states, and are extrapolated from a smearing of 0.1 eV to none. PBEsol, RPBE and optB86b-vdW gave single points on the coarse mesh, with spin only where r²SCAN has moments and with those structures stretched to each one's own lattice, and take r²SCAN's correction for the mesh.", "search": "The potential found 8 forms and tried 34 paths between them. r²SCAN then made 9 relaxations, screened the saddles that could matter by single points, and made 2 climbing-image elastic bands, from bent starts. No saddle's vibrations were calculated. The search allows one vacancy, within 5.3 Å of the guest, and at most one host atom on a wrong site, so it leaves out clusters of vacancies. This is diffusion through the perfect lattice, while in a real film grain boundaries are often much faster.", "definitions": "The migration barrier is the highest saddle of the lowest path found on which the guest can travel without end, over the defect's lowest form. The pair has to travel as a whole, so the vacancy must also get round the guest, or leave it and come back. A binding energy is positive where the two attract. The activation energies are the highest saddle over the lone guest on its site, with and without the cost of making the vacancy, and hold at low temperature while few guests are paired. But where a vacancy costs less than the binding energy, most guests on these sites are paired in equilibrium, so the one with equilibrium vacancies counts from the pair, and equals the migration barrier. Clusters aren't allowed for. A guest that prefers another sort of site has to pay that difference too. A removed host atom goes to a reservoir at either of two limits. Each is where the host meets that pure element (hexagonal close-packed Ru; diamond-cubic Si) or, if that comes first, where the other element's vacancies cost nothing. Each method has its own limits, which are named as in r²SCAN. These are outer bounds, which ignore antisites, the host's other compounds and any that the guest would form. A relaxation volume is by how much the defect would swell a free crystal, and directions are on the conventional cell's three axes.", "known_errors": "Against measurements, the main method's activation energies with equilibrium vacancies, taken at a pure element's chemical potential or midway between the two and not at these records' narrower limits, were 51% off on average (2.25 eV, and at worst 101% too high, for Mo in MoSi₂) for 10 cases in TiC, ZrC, NbC, NiAl, MoSi₂, TiSi₂, CoSi₂ and TiN, and 9 were too high. That misses our mark for the values. The other functionals erred alike. The cell's size and the search's limits explain a part. The rest, which wasn't tested, is probably that real samples are off stoichiometry, and diffuse by clusters of defects or along boundaries. So diffusion in a real film may be many decades faster. The barrier wasn't checked apart from the other terms. In tests, a final mesh 1.6 times as dense moved 9 barriers by 0.01 eV on average (0.4% of their size, and 0.03 eV at most), and 21 vacancies' formation energies by 0.03 eV on average (1.4% of their size, and 0.13 eV at most). Cells of twice the size moved 14 barriers by 0.09 eV on average (3.0% of their size, and 0.39 eV at most), and 12 vacancies' formation energies by 0.07 eV on average (2.3% of their size, and 0.29 eV at most). VASP in our DFT code's place moved 7 barriers by 0.01 eV on average (0.3% of their size, and 0.02 eV at most), and 4 vacancies' formation energies by 0.01 eV on average (0.3% of their size, and 0.02 eV at most). The search can miss a lower path or form. Of 53 routes that a test searched again, twice as hard and with other potentials, 4 ended with a saddle or a resting form over 0.1 eV lower, and 2 with one that much higher, by up to 23% of the barrier. Binding energies are less sure in proportion. The denser mesh moved 7 of them by 0.03 eV on average (9% of their size, and 0.06 eV at most), and the larger cells moved 10 by 0.04 eV (10%, and 0.14 eV at most).", "host": {"name": "CsCl-type RuSi", "structure": "CsCl type", "space_group": "Pm-3m (221)", "r²SCAN lattice constants, Å": [2.914, 2.914, 2.914], "r²SCAN bulk modulus, GPa": 279, "supercell": "108 sites, at least 12.36 Å from their images", "formation energy, eV per atom": {"r²SCAN": -0.65, "PBEsol": -0.71, "RPBE": -0.6, "optB86b-vdW": -0.59}, "r²SCAN mean Bader charges, e": {"Ru": -0.78, "Si": 0.78}, "r²SCAN chemical potentials, in eV from the pure elements'": {"Si-rich": {"Ru": -1.3, "Si": 0.0}}}, "values": {"migration barrier, eV": {"r²SCAN": 1.91, "PBEsol": 1.96, "RPBE": 1.76, "optB86b-vdW": 1.76}, "vacancy's formation energy, eV": {"against pure Si": {"PBEsol": 0.92, "RPBE": 0.47, "optB86b-vdW": 0.6}, "Ru-rich (where Si vacancies cost nothing)": {"r²SCAN": 0.0, "PBEsol": 0.0, "RPBE": 0.0, "optB86b-vdW": 0.0}, "Si-rich": {"PBEsol": 0.92, "RPBE": 0.47, "optB86b-vdW": 0.6}}, "activation energy with equilibrium vacancies, eV": {"Ru-rich (where Si vacancies cost nothing)": {"r²SCAN": 1.91, "PBEsol": 1.96, "RPBE": 1.76, "optB86b-vdW": 1.76}, "Si-rich": {"r²SCAN": 2.1, "PBEsol": 2.82, "RPBE": 2.18, "optB86b-vdW": 2.32}}, "binding energy of the lowest pair, eV": {"r²SCAN": 0.09, "PBEsol": 0.06, "RPBE": 0.05, "optB86b-vdW": 0.04}, "activation energy at a fixed concentration of vacancies, eV": {"r²SCAN": 1.83, "PBEsol": 1.9, "RPBE": 1.71, "optB86b-vdW": 1.71}, "r²SCAN binding energy of a pair 5.05 Å apart, partly with the quicker settings, eV": -0.04, "the path's highest hop that moves the guest": {"in which": "the guest moves 2.69 Å", "its top over the lowest pair, eV": {"r²SCAN": 1.84, "PBEsol": 1.89, "RPBE": 1.71, "optB86b-vdW": 1.73}}, "directions": "That barrier is for travel in all three dimensions."}, "rates": {"about": "Each is log₁₀ of a rate in s⁻¹, as ν exp(−E/kT) with that functional's energy. ν is 6.6 THz, the frequency in a sine-shaped well of the limiting hop's r²SCAN height, length and mass. That leaves out the entropy and the number of equivalent hops, which can add two or more decades, and an error of 0.1 eV is 0.75 decades at 400 °C.", "one pair's passages over the highest saddle": {"100 °C": {"r²SCAN": -13.0, "PBEsol": -13.7, "RPBE": -11.0, "optB86b-vdW": -10.9}, "400 °C": {"r²SCAN": -1.5, "PBEsol": -1.9, "RPBE": -0.4, "optB86b-vdW": -0.3}, "800 °C": {"r²SCAN": 3.8, "PBEsol": 3.6, "RPBE": 4.6, "optB86b-vdW": 4.6}}}, "the lowest form, in r²SCAN": {"form": "The guest is on a site of Si, 0.11 Å from its centre. Empty site: Si (2.8 Å from the guest).", "guest's nearest atoms' distances, Å": {"Ru": [2.51, 2.51, 2.51, 2.52, 2.61, 2.61, 2.61, 2.62], "Si": [2.93, 2.93, 2.93, 2.93, 3.03]}, "guest's Bader charge, e": 0.38, "guest's Bader volume, Å³": 12.0, "guest's moment, μB": 0.0, "relaxation volume, Å³": -3.5, "atoms around the guest (x y z from it, Å)": "Ru 1.51 -1.33 -1.51; Ru -1.51 -1.33 1.51; Ru 1.51 -1.33 1.51; Ru -1.51 -1.33 -1.51; Ru -1.46 1.59 1.47; Ru 1.47 1.59 -1.47; Ru -1.47 1.59 -1.47; Ru 1.47 1.59 1.47; Si 0.00 0.10 -2.93; Si -2.93 0.10 0.00; Si 2.93 0.10 0.00; Si 0.00 0.10 2.93; Si 0.00 3.03 0.00"}, "the highest saddle, in r²SCAN": {"on a hop in which": "an atom of Si moves 2.72 Å", "that atom's nearest atoms' distances, Å": {"Ru": [2.22, 2.22, 2.22, 2.22]}, "guest's nearest atoms' distances, Å": {"Ru": [2.52, 2.52, 2.55, 2.55, 2.58, 2.58, 2.6, 2.6], "Si": [2.91, 2.96, 2.96, 2.99, 2.99, 3.21]}, "guest's Bader charge, e": 0.4, "guest's Bader volume, Å³": 11.7, "guest's moment, μB": 0.0, "relaxation volume, Å³": 3.1, "atoms around the guest (x y z from it, Å)": "Ru 1.38 1.51 -1.48; Ru 1.38 -1.51 -1.48; Ru 1.31 1.59 1.50; Ru 1.31 -1.59 1.50; Ru -1.55 -1.47 -1.45; Ru -1.55 1.47 -1.45; Ru -1.54 -1.47 1.49; Ru -1.54 1.47 1.49; Si -0.04 0.00 -2.90; Si -0.08 2.95 -0.01; Si -0.08 -2.95 -0.01; Si -2.99 0.00 0.03; Si -0.02 0.00 2.99; Si 2.85 0.00 1.47"}, "path": {"about": "Energies here are r²SCAN's with the quicker settings, over form A, which is the lowest with the final ones. These hops can be repeated without end, and each round advances the guest by 2.06 Å along [1 -1 0] on average.", "forms": {"A": {"energy, eV": 0.0, "form": "The guest is on a site of Si, 0.11 Å from its centre. Empty site: Si (2.8 Å from the guest)."}, "B": {"energy, eV": 0.12, "form": "The guest is on a site of Si, 0.01 Å from its centre. Empty site: Si (4.1 Å from the guest)."}}, "hops": [{"from": "A", "to": "B", "in which": "an atom of Si moves 2.72 Å", "top, eV": 1.86}, {"from": "B", "to": "A", "in which": "an atom of Si moves 2.72 Å", "top, eV": 1.86}, {"from": "A", "to": "A", "in which": "the guest moves 2.69 Å", "top, eV": 1.82}]}, "run_times": ["r²SCAN relaxation of the perfect supercell, in our DFT code (108 atoms): 90 s on 16 vCPUs (Intel Xeon).", "r²SCAN single points at the full cutoff, on the fine mesh with a search for lower electronic states, and on the coarse mesh, in our DFT code, 6 runs (107 to 108 atoms): 40 to 42 s each on one H100.", "single points in PBEsol, RPBE, optB86b-vdW, in our DFT code, 4 runs (107 to 108 atoms): 9 to 25 s each on one H100.", "relaxations of a reference crystal or molecule in each functional, in our DFT code, 8 runs (2 to 8 atoms): 6 to 20 s each on 8 vCPUs (AMD EPYC).", "a search for forms and paths with the learned potential PET-OMat-S 1.0, which only proposes structures (107 atoms): 580 s on 8 vCPUs (AMD EPYC).", "a stretch of the search for the lowest path, which is many r²SCAN relaxations and elastic bands, in our DFT code (107 atoms): 40 s on one H100.", "a search for single sites' forms with the learned potential PET-OMat-S 1.0, which only proposes structures, 2 runs (107 to 108 atoms): 37 to 144 s each on 4 vCPUs (AMD EPYC, Intel Xeon).", "r²SCAN relaxations of one site, in our DFT code, 2 runs (107 to 108 atoms): 55 to 81 s each on 8 vCPUs (AMD EPYC, Intel Xeon)."]}